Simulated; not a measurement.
{"formula": "SrCu4AsP2", "space_group": "P4/mmm", "property": "orbital make-up of the electronic states", "method": {"name": "r²SCAN, with Löwdin's projections of the states", "program": "our DFT code", "known_error": "In our tests on 61 crystals, our DFT code and VASP agreed within 0.05 eV on a centre and 1 point on a share nine times in ten, but another choice of orbitals often changes a share by 10 to 60% of itself, and typically moves a centre by 0.1 eV, or by 0.3 for an early metal's d and 0.7 for a metal's p."}, "notes": ["Our DFT code projects the states on free atoms' orbitals, made orthogonal by Löwdin's method, and our own script averages over energy, so counts and shares are approximate.", "A shell's centre is the mean energy of the middle 80% of its filled states, over all its element's atoms, and its marks are the means around their 10% and 90% points. Its count includes its share of the bonds, so a formally empty shell has one too.", "Energies are from the Fermi level, and states are counted down to −12 eV, or −17 for As 4s, As 4p and P 3p. A shell may have gaps between its marks, so its centre is a mean and needn't be a level. Weight in a distant band can pull a mark far out, and the centre too.", "Densities of states are of both spins, and are converged to about 5%, except beside narrow peaks and in dips. Those at the Fermi level are averaged over about 0.1 eV, so beside a steep edge they take in its tail.", "The rest of the states lies in shells that aren't named, such as most elements' outer s, or in no orbital, as between the atoms. Most metals' empty p shells aren't projected on, so their neighbours' counts and shares take in part of that weight.", "The empty d shell of Sr is projected on for the shares, and not for the counts.", "The d shell of Sr is wide enough to take in part of the neighbours' states, so its weight at the Fermi level can be too high."], "structure": {"cell": {"a": 4.116, "c": 7.545}, "sites": [["Sr", "1a", 0, 0, 0], ["Cu", "4i", 0, 0.5, 0.3162], ["As", "1b", 0, 0, 0.5], ["P", "2h", 0.5, 0.5, 0.1553]], "relaxed_in": "r²SCAN", "starting_structure": "a calculated one from the Alexandria database"}, "values": {"filled_shells": {"Cu 3d": {"electrons_per_atom": 9.7, "centre_eV": -3.27, "lower_mark_eV": -4.7, "upper_mark_eV": -2.0}, "As 4s": {"electrons_per_atom": 1.7, "centre_eV": -11.86, "lower_mark_eV": -12.7, "upper_mark_eV": -5.4}, "As 4p": {"electrons_per_atom": 4.4, "centre_eV": -4.01, "lower_mark_eV": -6.5, "upper_mark_eV": -0.7}, "P 3p": {"electrons_per_atom": 4.2, "centre_eV": -4.29, "lower_mark_eV": -6.9, "upper_mark_eV": -1.2}}, "states_at_the_fermi_level_per_eV_per_atom": 0.3, "mean_states_per_eV_per_atom_in_ranges_from_the_fermi_level": {"−1.5 to 0 eV": 0.38, "−0.3 to 0 eV": 0.3, "0 to 0.3 eV": 0.25, "0 to 1.5 eV": 0.18}, "shares_at_the_fermi_level_percent": {"P 3p": 30, "Cu 3d": 29, "As 4p": 25, "Sr 4d": 6, "As 4s": 1, "the rest": 10}, "states_at_the_fermi_level_per_eV_per_atom_of_its_element": {"Sr 4d": 0.15, "Cu 3d": 0.17, "As 4s": 0.021, "As 4p": 0.61, "P 3p": 0.36}}, "ground_state": {"method": "r²SCAN", "program": "our DFT code", "energy_above_hull_meV_per_atom": 29, "magnetic_order": "none"}, "notes_on_the_results": {"notes": ["Within 1.5 eV of the Fermi level the density of states, per eV and atom and averaged over about 0.1 eV, is highest (0.59) at the lower end of that range. Within 1.5 eV of the Fermi level it is lowest (0.088) at +0.85 eV."]}, "run_times": {"this_property": ["Our DFT code, r²SCAN single point with density of states, 2 runs (8 atoms, 405 k-points, 2,304-point k-mesh for the density of states): 13 s each on 16 vCPUs (AMD EPYC).", "Of these, the runs added for the analysis of the shells (methods run: r²SCAN) used 3.5 vCPU-minutes.", "Of these, the runs added for the analysis of the Fermi level (methods run: r²SCAN) used 3.5 vCPU-minutes.", "A calculation may also rest on runs that weren't added for it."]}}